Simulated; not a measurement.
{"formula": "Ti2AlC", "space_group": "P6_3/mmc", "property": "relaxed structure and ground state", "method": {"name": "B3LYP", "program": "dft", "in_general": "The crystal is relaxed with density functional theory in a plane-wave PAW code, using B3LYP, a hybrid functional that was fitted to molecules, with a fifth of exact exchange, with spin. DFT starts from a learned potential's guess (PET-MAD or PET-OMat) where that lies near the starting structure, and from the starting structure too where the guess goes far. A few collinear magnetic orders are tried wherever a moment survives, and the relaxation keeps the starting symmetry unless such an order lowers it. All this is at 0 K, for perfectly ordered crystals, without zero-point energy, spin–orbit coupling, a Hubbard U or long-range dispersion forces. Here r²SCAN relaxes each crystal first and searches its magnetic orders. B3LYP then relaxes it again on a coarser k-mesh, and its energy is corrected to the usual mesh by the change that r²SCAN shows between the two. In HSE06, where we tested it, that leaves an error of about 2 meV per atom in an insulator, and up to 20 in a metal. Where both functionals give a crystal no moments and a gap of over 0.15 eV, and r²SCAN shows that the coarser mesh displaces its structure, that is corrected in the same way."}, "notes": ["B3LYP began from r²SCAN's result, and ran on a coarser k-mesh. Its energy is corrected to the usual mesh by the change that r²SCAN shows between the two, which in a metal leaves it uncertain by 5 to 20 meV per atom."], "values": {"volume_Å3_per_atom": 14.04, "density_g_per_cm3": 3.98, "band_gap_eV": 0.0, "magnetic_order": "ferromagnetic", "net_spin_moment_μB_per_formula_unit": 0.23, "largest_atomic_spin_moment_μB": 0.06}, "structure": {"cell": {"a": 3.075, "c": 13.719}, "sites": [["Ti", "4f", "1/3", "2/3", 0.583], ["Al", "2c", "1/3", "2/3", 0.25], ["C", "2a", 0, 0, 0]], "relaxed_in": "B3LYP", "starting_structure": "a calculated one from the Materials Project", "before_relaxation": {"space_group": "P6_3/mmc", "cell": {"a": 3.057, "c": 13.686}, "sites": [["Ti", "4f", "1/3", "2/3", 0.584], ["Al", "2c", "1/3", "2/3", 0.25], ["C", "2a", 0, 0, 0]]}}, "notes_on_the_results": {"notes": ["Relaxed Ti₂AlC: space group P6_3/mmc, 8 atoms in the primitive cell, 14.04 Å³ per atom, 3.98 g/cm³", "Neighbours: Ti has 3 C at 2.11 Å, 9 Ti (3 at 2.89 and 6 at 3.08 Å) and 3 Al at 2.90 Å. Al has 6 Ti at 2.90 Å and 6 Al at 3.08 Å [anticuboctahedron]. C has 6 Ti at 2.11 Å [CTi₆ octahedron, angles 86 to 94°].", "Formation energy: −0.806 eV per atom, from hcp Ti (space group P6_3/mmc), fcc Al (space group Fm-3m) and graphite (space group P6_3/mmc).", "Magnetism: ferromagnetic, with a net moment of 0.23 μB per formula unit (μ₀M = 0.049 T). The moments within atomic spheres, whose radii are about 0.4 of each atom's shortest bond and so grow with it, are Ti 0.06 μB. r²SCAN gives smaller moments or none. These came from a start with parallel high spins in B3LYP, which ended 2 meV per atom below its run from r²SCAN's state, before any atom moved. Opposed spins of that size weren't tried, so they may lie lower.", "r²SCAN had relaxed the crystal to 13.86 Å³ per atom.", "Band gap (B3LYP): none, so it is a metal."]}, "run_times": {"this_calculation": ["r²SCAN single point, 11 runs (8 atoms): from 4 s (128 k-points) to 52 s (1,024 k-points, spin-polarised) on 4 vCPUs, summing to 3.6 min.", "r²SCAN relaxation (8 atoms, 432 k-points, 5 steps): 37 s on 4 vCPUs (Intel Xeon).", "B3LYP single point, 3 runs (8 atoms, 128 k-points): from 38 s to 44 s (spin-polarised) on 16 vCPUs (AMD EPYC), summing to 2.0 min.", "B3LYP relaxation, 2 runs (8 atoms, 128 k-points, 5 steps): 63 s and 1.7 min (spin-polarised) on 16 vCPUs (AMD EPYC).", "Together these used 93 vCPU-minutes."]}}